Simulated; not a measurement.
{"formula": "Na4MgTeO6", "space_group": "C2", "property": "point defect", "of": {"defect": "O vacancy", "site": ["O", "4c", 0.225, 0.4811, 0.296]}, "method": {"name": "DD-RSH-CAM supercell at one k-point, with the atoms held where r²SCAN left them after a search in PBEsol, and corrected for its size", "program": "VASP 6.6.1, with our DFT code for the band gap and the permittivities, and pydefect 0.10.1 for the correction", "known_error": "Seven anion vacancies' levels were 0.2 eV from measured ones on average."}, "notes": ["VASP then ran DD-RSH-CAM on three of the defect's structures and on the perfect cell, with the atoms held. Those are the states that were stable in r²SCAN or might become so, and the hybrid hasn't tested any other charge. The valence-band top is the perfect cell's highest level, moved by r²SCAN's step from its k-point to the true top, and the gap of 7.0 eV is DD-RSH-CAM's by our DFT code. These values leave out spin–orbit coupling, which hardly changes the ground state's gap. DD-RSH-CAM's share of exact exchange falls from 100% at short range to 34% at long range, which is the inverse of the crystal's electronic permittivity, and is half way between at 0.3 Å.", "In our tests on nine oxides of Zn, Cd or main-group metals, DD-RSH-CAM's gap was always wider than the measured one, by 0.7 eV on average. So this gap may be too wide, and levels may lie nearer one edge or both than is given.", "The remaining notes are on the crystal's structure and ground state.", "The gap in r²SCAN is typically 20 to 30% too narrow, by our tests."], "caution": "Some of these results are doubtful; see the notes after them.", "structure": {"cell": {"a": 5.449, "b": 9.397, "c": 5.67, "beta": 109.25}, "sites": [["Na", "2a", 0, 0, 0], ["Na", "2a", 0, 0.3177, 0], ["Na", "2a", 0, 0.6637, 0], ["Na", "2b", 0, 0.1597, 0.5], ["Mg", "2b", 0, 0.8273, 0.5], ["Te", "2b", 0, 0.4927, 0.5], ["O", "4c", 0.2001, 0.6477, 0.7077], ["O", "4c", 0.225, 0.4811, 0.296], ["O", "4c", 0.2361, 0.351, 0.709]], "relaxed_in": "r²SCAN", "starting_structure": "a guess, made by putting other elements into another crystal's structure, and relaxing or resizing it with learned potentials"}, "values": {"host_band_gap_eV": 6.98, "stable_charges": [2, 1, 0], "further_charges_may_be_stable": true, "transition_levels": [{"charges": "+2/+1", "above_valence_band_eV": 3.81, "below_conduction_band_eV": 3.17}, {"charges": "+1/0", "above_valence_band_eV": 4.25, "below_conduction_band_eV": 2.73}]}, "ground_state": {"method": "r²SCAN", "program": "our DFT code", "energy_above_hull_meV_per_atom": 0, "magnetic_order": "none"}, "notes_on_the_results": {"notes": ["Charges from +2 to 0 were calculated, in a supercell of 96 atoms whose images lie 10.9 Å apart. There, at one mean-value k-point, away from Γ, VASP relaxed eight defect structures with PBEsol, and then, with r²SCAN, the best at each charge that the defect held. A relaxation stops, often at its first step in the second functional, once it is predicted to gain under 4 meV more in the first or 8 meV in the second, and that gain is counted. One that runs out of steps may have up to 50 meV left. The size correction (after Kumagai and Oba) uses a static permittivity of 6.8 to 10.8 by axis. Of three sites it is on the one that is lowest at a charge of +2, by 0.10 and 0.42 eV in PBEsol. Its other charges were started only there, and on another site its levels may differ.", "As the Fermi level rises through the gap, the defect's charge goes from +2 to +1, then 0. (+2/+1) lies 3.81 eV above the valence-band top and 3.17 eV below the conduction-band bottom. (+1/0) lies 4.25 eV above the valence-band top and 2.73 eV below the conduction-band bottom. No negative state was found to be stable in the gap.", "Counting from the valence-band top, the study from r²SCAN's energies, in HSE06's gap of 4.6 eV, has (+2/+1) at 1.96 eV; (+1/0) at 2.47 eV. That puts (+2/+1) 2.64 eV and (+1/0) 2.13 eV below HSE06's conduction-band bottom.", "At a charge of +2, its nearest Te (at first 1.95 Å away) moves about 0.25 Å outwards, its nearest Mg (at first 2.13 Å away) moves about 0.25 Å outwards, and its 2 nearest Na (at first 2.30 Å away) move about 0.1 Å outwards. At a charge of +1, with one unpaired electron and 94% of the atoms' spin on one Te and four O, its nearest Te (at first 1.95 Å away) moves about 0.05 Å outwards, its nearest Mg (at first 2.13 Å away) moves about 0.25 Å outwards, and its 2 nearest Na (at first 2.30 Å away) move about 0.1 Å outwards. At a charge of 0, its nearest Te (at first 1.95 Å away) moves about 0.15 Å inwards, its nearest Mg (at first 2.13 Å away) moves about 0.2 Å outwards, and its 2 nearest Na (at first 2.30 Å away) move about 0.05 Å outwards.", "At a charge of 0, DD-RSH-CAM leaves a force of 1.9 eV/Å, net of any in the perfect cell, on an atom, so that state might gain up to some tenths of an eV by relaxing.", "No run was made at a negative charge, since the search stops where PBEsol shows no level of the defect's own for more electrons, so such a state isn't ruled out.", "Another form of this crystal is 1 meV per atom lower, so this one may be unstable to a distortion that this supercell can't hold."]}, "run_times": {"this_property": ["Our DFT code, r²SCAN DFPT permittivity and Born charges with their ground state (12 atoms, 84 k-points, further k-points of its own for the field's response): 11 s on 16 vCPUs (Intel Xeon).", "Our DFT code, RPA@r²SCAN dielectric matrix at one q-point with its ground state (12 atoms, 5 k-points, 1,230 empty bands, 150 eV screening cutoff): 26 s on 16 vCPUs (Intel Xeon).", "Our DFT code, DD-RSH-CAM single point (12 atoms, 36 k-points): 26 s on 16 vCPUs (Intel Xeon).", "Our DFT code, DD-RSH-CAM's screened stand-in single point with band energies (12 atoms, 36 k-points, bands at 1 k-point): 24 s on 16 vCPUs (AMD EPYC).", "Our DFT code, r²SCAN single point (12 atoms, 84 k-points): 12 s on 4 vCPUs (Intel Xeon).", "Our DFT code, HSE06 single point with band energies (12 atoms, 36 k-points, bands at 1 k-point): 48 s on 16 vCPUs (Intel Xeon).", "Our DFT code, r²SCAN single point with band energies (12 atoms, 135 k-points, bands at 4 k-points): 17 s on 4 vCPUs (Intel Xeon).", "Our DFT code, r²SCAN DFPT Γ-point phonons, permittivity and Born charges with their ground state (12 atoms, 84 k-points, further k-points of its own for the field's response): 41 s on 16 vCPUs (Intel Xeon).", "pydefect, finite-size charge corrections, 10 runs: 2 to 3 s each on 4 vCPUs, summing to 23 s.", "Its runs, timed or not, include those on the perfect crystal, and the semilocal search for the defect's structures."]}}